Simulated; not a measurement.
{"formula": "SnCl4·3H2O", "space_group": "P2_1/c", "property": "spin–orbit splittings at the band edges", "method": {"name": "r²SCAN with spin–orbit coupling", "program": "dft", "known_error": "In our tests on 11 semiconductors with no atom heavier than tellurium, r²SCAN's split-off energies were typically 5% under the measured ones (in Carrier and Wei, arXiv:cond-mat/0403409), while its gaps are usually too narrow, and its spin splittings have had only one test against measurement (Sakano et al., arXiv:1205.3005)."}, "notes": ["The bands, and so the gap, were made self-consistent with spin–orbit coupling, with no atom moved.", "The crystal has an inversion, which with time reversal keeps every level twofold, so no band's spins are split.", "Coordinates of k are in the reciprocal axes of the conventional cell.", "The remaining notes are on the crystal's structure and ground state.", "In a crystal of molecules, the gap in r²SCAN+rVV10 was typically 35 to 45% narrower than by G₀W₀ in our tests."], "values": {"r²SCAN_gap_without_the_coupling_eV": 3.98, "r²SCAN_gap_with_the_coupling_eV": 3.98, "valence_top_at": "near k = (0.29, 0, 0.08)", "conduction_bottom_at": "Γ", "valence_spin_splitting_meV": 0, "valence_spin_splitting_coefficient_α_eV_Å": 0, "conduction_spin_splitting_meV": 0, "conduction_spin_splitting_coefficient_α_eV_Å": 0}, "structure": {"cell": {"a": 6.247, "b": 10.924, "c": 11.774, "beta": 90.25}, "sites": [["Sn", "4e", 0.123, 0.2433, 0.3397], ["O", "4e", 0.0273, 0.6227, 0.7669], ["O", "4e", 0.0405, 0.6587, 0.5266], ["O", "4e", 0.3161, 0.7075, 0.9122], ["H", "4e", 0.0594, 0.1367, 0.0346], ["H", "4e", 0.055, 0.0523, 0.7066], ["H", "4e", 0.1397, 0.6461, 0.8232], ["H", "4e", 0.1582, 0.7062, 0.4894], ["H", "4e", 0.3986, 0.652, 0.9601], ["H", "4e", 0.4235, 0.7555, 0.8719], ["Cl", "4e", 0.2066, 0.6331, 0.1857], ["Cl", "4e", 0.2544, 0.0936, 0.4736], ["Cl", "4e", 0.2814, 0.1399, 0.1776], ["Cl", "4e", 0.4029, 0.1144, 0.865]], "relaxed_in": "r²SCAN+rVV10", "starting_structure": "a measured one from the Crystallography Open Database"}, "ground_state": {"method": "r²SCAN+rVV10", "program": "dft", "energy_above_hull_meV_per_atom": 0, "magnetic_order": "none"}, "notes_on_the_results": {"notes": ["Without the coupling, neither edge is a threefold level that lies clear of the other bands, so no split-off energy is given."]}, "run_times": {"this_property": ["r²SCAN single point, 2 runs (56 atoms): 6 s (12 k-points) and 35 s (54 k-points) on 16 vCPUs.", "r²SCAN single point with band energies, 3 runs (56 atoms, 12 k-points): from 9 s (bands at 15 k-points) to 25 s (bands at 60 k-points) on 16 vCPUs (AMD EPYC), summing to 48 s.", "r²SCAN+SOC single point with band energies (56 atoms, 12 k-points, with a search for the band edges over many further k-points): 21 s on 16 vCPUs (AMD EPYC).", "Together these used 29 vCPU-minutes."]}}